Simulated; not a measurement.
{"formula": "WMnAl", "space_group": "I4mm", "property": "magnetic ordering temperature, exchange couplings and magnons", "method": {"name": "r²SCAN linear response, with a classical Monte Carlo", "program": "The DFT code and UppASD 6.0.2"}, "notes": ["The spins are turned slightly, with all the electrons free to relax, and the energy is mapped on E = −Σ J e·e over pairs of unit vectors, so a positive J favours parallel spins.", "The response is on a k-mesh of 648 points, with 132 empty bands and a smearing of 0.1 eV.", "The model leaves out anisotropy, which can hold a collinear order against a small gain.", "The Curie–Weiss temperature is much rougher than an ordering temperature, and can have the wrong sign where couplings compete.", "A coupling's neighbours are the number of such pairs that an atom of its first site has, on average.", "The values leave out spin–orbit coupling."], "caution": "Some of these results are doubtful; see the notes after them.", "values": {"neel_temperature_K": null, "mean_field_temperature_K": null, "curie_weiss_temperature_K": -114, "model_keeps_the_order": false, "magnon_bandwidth_meV": null, "mean_spins_within_spheres_μB": {"Mn": 0.61}, "chief_couplings": [{"pair": "Mn–Mn", "distance_Å": 2.97, "neighbours": 4, "spins": "half opposed", "J_meV": -3.81}, {"pair": "Mn–Mn", "distance_Å": 4.2, "neighbours": 4, "spins": "half opposed", "J_meV": -2.43}, {"pair": "Mn–Mn", "distance_Å": 5.04, "neighbours": 6, "spins": "opposed", "J_meV": -0.23}, {"pair": "Mn–Mn", "distance_Å": 5.04, "neighbours": 2, "spins": "parallel", "J_meV": -0.12}, {"pair": "Mn–Mn", "distance_Å": 5.93, "neighbours": 4, "spins": "opposed", "J_meV": -1.41}, {"pair": "Mn–Mn", "distance_Å": 6.56, "neighbours": 16, "spins": "25% opposed", "J_meV": 0.48}, {"pair": "Mn–Mn", "distance_Å": 6.64, "neighbours": 8, "spins": "half opposed", "J_meV": -0.48}]}, "structure": {"cell": {"a": 2.967, "c": 9.169}, "sites": [["W", "2a", 0, 0, 0], ["Mn", "2a", 0, 0, 0.3536], ["Al", "2a", 0, 0, 0.6911]], "relaxed_in": "r²SCAN", "starting_structure": "a calculated one from the Alexandria database"}, "ground_state": {"method": "r²SCAN", "program": "dft", "energy_above_hull_meV_per_atom": 206, "magnetic_order": "antiferromagnetic"}, "notes_on_the_results": {"notes": ["With all its spins parallel, the crystal lies 54 meV per spin above this order in r²SCAN, which is far more than in the model. So its spins don't follow the model, and none of these values can be relied on.", "In this calculation it is a metal.", "All of one atom's couplings add up to: Mn +12.3 meV. In such a sum each counts as positive where it favours this order. The model fades them out between 7 and 14 Å, and each sum is of the faded ones, though the chief couplings are given whole. Pairs that the crystal's symmetry relates have different couplings in this order, which no Heisenberg model on a rigid lattice would give. The couplings are therefore averaged, and then add up to: Mn +10.1 meV. In the model, parallel spins lie 20 meV per spin above this order, with the structure held.", "Cooled in UppASD, the model ends in a spiral or canted state, 0.88 meV per spin below this order. That gain is 14.9% of the cooled state's energy. In that state the Mn–Mn pairs at 2.97 Å that are parallel in this order have a mean cosine of −0.28, and the Mn–Mn pairs at 2.97 Å that are opposed in this order have a mean cosine of −0.28. That is for the averaged couplings. With those that were calculated, a small turn lowers this order's energy.", "In a classical Monte Carlo (UppASD) the cooled state orders at 25 K, against 46 K in mean field. Since that state isn't the collinear order that was calculated, neither of its temperatures is given as a value. Couplings from small turns may not hold so far from the calculated order, so they suggest only that turning some spins would lower it. Moments this small change their size as they turn, which the model leaves out, so the temperatures may be wrong by a factor of two or more.", "The remaining notes are on the crystal's structure and ground state.", "DFT often gives a metal weak moments that the real one lacks, so this one's may not be real."]}, "run_times": {"this_property": ["r²SCAN single point (12 atoms, 135 k-points, spin-polarised, light settings): 13 s on 4 vCPUs (AMD EPYC).", "r²SCAN single point with exchange couplings (12 atoms, 648 k-points, spin-polarised): 31 min on 16 vCPUs (AMD EPYC).", "UppASD, classical Heisenberg Monte Carlo temperature scan with the model's ground state (4 spins and 540 couplings per cell, supercells of some thousands of spins): 82 s on 16 vCPUs (AMD EPYC).", "Together these used 8.7 vCPU-hours."]}}